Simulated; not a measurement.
{"material": "amorphous Nb₂Zr₂O₉ on 4H-SiC", "family": "amorphous insulators on GaN and silicon carbide", "design": {"channel": "4H-SiC", "host": "Zr", "guest": "Nb", "share": 0.5, "nitrogen": 0}, "what": "one periodic stack of amorphous Nb₂Zr₂O₉ and 4H-SiC(0001), with two interfaces", "formula": "Nb14Zr14C120H24O75Si120", "method": "Quenched from the melt with the learned potential PET-MAD, and partly relaxed in r²SCAN with the channel's inner planes held. The barriers use this stack's line-up, HSE06 edges for the channel, and dielectric-dependent PBE0 edges for the vibrating glass. The channel is two mirrored halves, whose backs are capped with hydrogen and face each other across a gap.", "check_against_measurements": {"summary": "Barriers for holes were compared with 18 photoemission values from three groups, mostly of simple oxides on GaN. A change of insulator within one group's values was 0.63 eV off, against 1.03 eV for predicting no change, but among the metal oxides alone it was hardly better than predicting no change. Barriers for electrons failed the same check (1.6 eV off, no better than no change), and oxynitrides, the interface's own dipole and the other properties are unchecked.", "properties": {"barrier for holes": {"bar": "missed, with an error in a change of 0.63 eV, where 0.5 was allowed and predicting no change gives 1.03", "least_change_taken_as_resolved": "0.65 eV"}}, "failed": {"barrier for electrons": "an error in a change of 1.63 eV, against a bar of 0.50 and 1.60 for predicting no change"}}, "known_limit": "Against 12 measured cases on GaN and SiC, ten of this method's conduction edges were within about 0.8 eV, as often high as low. MgO's was about 3 eV too low, and that of an oxide of Al and Ti 1.5 eV too high. So a change in the barrier for electrons between insulators was no better than predicting none.", "caveats": ["By our own rule, a cell is partly crystallised if its cations' strongest Bragg peak is over half a perfect crystal's. Glassy ones have 0.15 to 0.4 of it, and some lie between.", "The hybrid's gaps of these glasses can miss those of real films by about 2 eV either way. Silica's is 9.9 eV against a measured 8.9 (Afanas'ev and Stesmans, 2000), and MgO's barriers on GaN are 2.3 eV for holes and 0.1 for electrons, against a measured 1.2 and 2.8 (Supardan and colleagues, 2019)."], "quench_ps": 13.8, "partly_crystallised": false, "strongest_bragg_peak_of_the_cations": 0.307, "barriers_ev": {"electrons": -0.393, "holes": 2.597}, "r2scan_gap_at_one_k_point_ev": 1.818, "largest_force_left_ev_angstrom": 0.573, "structure_from_learned_potential": {"lattice_angstrom": [[9.228, 5.328, 0.0], [-9.228, 5.328, 0.0], [0.0, 0.0, 43.705]], "sites_fractional": [["Si", 0.9967, 0.4975, 0.6273], ["Si", 0.1679, 0.8326, 0.629], ["Si", 0.991, 0.9904, 0.6302], ["Si", 0.1658, 0.3325, 0.6267], ["Si", 0.3317, 0.6667, 0.6264], ["Si", 0.3287, 0.1625, 0.6271], ["Si", 0.4941, 0.4949, 0.6275], ["Si", 0.6591, 0.8247, 0.6276], ["Si", 0.4987, 0.9975, 0.6273], ["Si", 0.6628, 0.3321, 0.6271], ["Si", 0.8284, 0.6619, 0.6264], ["Si", 0.837, 0.1687, 0.6291], ["C", 0.1635, 0.6645, 0.6135], ["C", 0.3318, 0.9981, 0.6127], ["C", 0.1598, 0.1607, 0.6141], ["C", 0.332, 0.4993, 0.6124], ["C", 0.4982, 0.8314, 0.6122], ["C", 0.4965, 0.3306, 0.6128], ["C", 0.6623, 0.6609, 0.6123], ["C", 0.8284, 0.9964, 0.6146], ["C", 0.6675, 0.1668, 0.6143], ["C", 0.8306, 0.4968, 0.6127], ["C", 0.9982, 0.8294, 0.614], ["C", 0.9995, 0.3335, 0.6125], ["Si", 0.1659, 0.6663, 0.5699], ["Si", 0.3328, 0.9994, 0.5698], ["Si", 0.1646, 0.1648, 0.5702], ["Si", 0.3333, 0.5, 0.5694], ["Si", 0.4999, 0.8331, 0.5694], ["Si", 0.4995, 0.3331, 0.5696], ["Si", 0.6657, 0.6656, 0.5694], ["Si", 0.8325, 0.9995, 0.5705], ["Si", 0.6671, 0.1667, 0.5702], ["Si", 0.8329, 0.4994, 0.5694], ["Si", 0.0001, 0.8332, 0.5702], ["Si", 0.9999, 0.3335, 0.5696], ["C", 0.1667, 0.5, 0.5551], ["C", 0.3333, 0.8333, 0.5551], ["C", 0.1667, 1.0, 0.5551], ["C", 0.3333, 0.3333, 0.5551], ["C", 0.5, 0.6667, 0.5551], ["C", 0.5, 0.1667, 0.5551], ["C", 0.6667, 0.5, 0.5551], ["C", 0.8333, 0.8333, 0.5551], ["C", 0.6667, 1.0, 0.5551], ["C", 0.8333, 0.3333, 0.5551], ["C", 0.0, 0.6667, 0.5551], ["C", 0.0, 0.1667, 0.5551], ["Si", 0.1667, 0.5, 0.5118], ["Si", 0.3333, 0.8333, 0.5118], ["Si", 0.1667, 1.0, 0.5118], ["Si", 0.3333, 0.3333, 0.5118], ["Si", 0.5, 0.6667, 0.5118], ["Si", 0.5, 0.1667, 0.5118], ["Si", 0.6667, 0.5, 0.5118], ["Si", 0.8333, 0.8333, 0.5118], ["Si", 0.6667, 1.0, 0.5118], ["Si", 0.8333, 0.3333, 0.5118], ["Si", 0.0, 0.6667, 0.5118], ["Si", 0.0, 0.1667, 0.5118], ["C", 0.1667, 0.6667, 0.4974], ["C", 0.3333, 0.0, 0.4974], ["C", 0.1667, 0.1667, 0.4974], ["C", 0.3333, 0.5, 0.4974], ["C", 0.5, 0.8333, 0.4974], ["C", 0.5, 0.3333, 0.4974], ["C", 0.6667, 0.6667, 0.4974], ["C", 0.8333, 0.0, 0.4974], ["C", 0.6667, 0.1667, 0.4974], ["C", 0.8333, 0.5, 0.4974], ["C", 0.0, 0.8333, 0.4974], ["C", 0.0, 0.3333, 0.4974], ["Si", 0.1667, 0.6667, 0.4542], ["Si", 0.3333, 0.0, 0.4542], ["Si", 0.1667, 0.1667, 0.4542], ["Si", 0.3333, 0.5, 0.4542], ["Si", 0.5, 0.8333, 0.4542], ["Si", 0.5, 0.3333, 0.4542], ["Si", 0.6667, 0.6667, 0.4542], ["Si", 0.8333, 0.0, 0.4542], ["Si", 0.6667, 0.1667, 0.4542], ["Si", 0.8333, 0.5, 0.4542], ["Si", 0.0, 0.8333, 0.4542], ["Si", 0.0, 0.3333, 0.4542], ["C", 1.0, 0.5, 0.4399], ["C", 0.1667, 0.8333, 0.4399], ["C", 0.0, 0.0, 0.4399], ["C", 0.1667, 0.3333, 0.4399], ["C", 0.3333, 0.6667, 0.4399], ["C", 0.3333, 0.1667, 0.4399], ["C", 0.5, 0.5, 0.4399], ["C", 0.6667, 0.8333, 0.4399], ["C", 0.5, 1.0, 0.4399], ["C", 0.6667, 0.3333, 0.4399], ["C", 0.8333, 0.6667, 0.4399], ["C", 0.8333, 0.1667, 0.4399], ["Si", 1.0, 0.5, 0.3966], ["Si", 0.1667, 0.8333, 0.3966], ["Si", 0.0, 0.0, 0.3966], ["Si", 0.1667, 0.3333, 0.3966], ["Si", 0.3333, 0.6667, 0.3966], ["Si", 0.3333, 0.1667, 0.3966], ["Si", 0.5, 0.5, 0.3966], ["Si", 0.6667, 0.8333, 0.3966], ["Si", 0.5, 1.0, 0.3966], ["Si", 0.6667, 0.3333, 0.3966], ["Si", 0.8333, 0.6667, 0.3966], ["Si", 0.8333, 0.1667, 0.3966], ["C", 0.1667, 0.6667, 0.3822], ["C", 0.3333, 0.0, 0.3822], ["C", 0.1667, 0.1667, 0.3822], ["C", 0.3333, 0.5, 0.3822], ["C", 0.5, 0.8333, 0.3822], ["C", 0.5, 0.3333, 0.3822], ["C", 0.6667, 0.6667, 0.3822], ["C", 0.8333, 0.0, 0.3822], ["C", 0.6667, 0.1667, 0.3822], ["C", 0.8333, 0.5, 0.3822], ["C", 0.0, 0.8333, 0.3822], ["C", 0.0, 0.3333, 0.3822], ["H", 0.1667, 0.6667, 0.3577], ["H", 0.3333, 0.0, 0.3577], ["H", 0.1667, 0.1667, 0.3577], ["H", 0.3333, 0.5, 0.3577], ["H", 0.5, 0.8333, 0.3577], ["H", 0.5, 0.3333, 0.3577], ["H", 0.6667, 0.6667, 0.3577], ["H", 0.8333, 0.0, 0.3577], ["H", 0.6667, 0.1667, 0.3577], ["H", 0.8333, 0.5, 0.3577], ["H", 0.0, 0.8333, 0.3577], ["H", 0.0, 0.3333, 0.3577], ["Si", 0.9988, 0.5019, 0.9986], ["Si", 0.1659, 0.8368, 0.9991], ["Si", 0.9982, 0.0033, 0.0003], ["Si", 0.1675, 0.3357, 0.0011], ["Si", 0.3375, 0.6726, 0.9975], ["Si", 0.3277, 0.1705, 0.0012], ["Si", 0.5049, 0.5065, 0.9995], ["Si", 0.6683, 0.8399, 0.9992], ["Si", 0.4981, 0.0085, 0.9994], ["Si", 0.6672, 0.338, 0.0008], ["Si", 0.834, 0.6703, 0.9981], ["Si", 0.835, 0.1712, 0.0019], ["C", 0.1682, 0.6687, 0.0126], ["C", 0.3304, 0.0035, 0.0145], ["C", 0.1635, 0.169, 0.0157], ["C", 0.336, 0.5054, 0.0133], ["C", 0.5002, 0.8392, 0.0129], ["C", 0.4993, 0.3364, 0.0144], ["C", 0.6696, 0.6731, 0.0138], ["C", 0.8326, 0.0035, 0.0152], ["C", 0.6673, 0.1712, 0.0147], ["C", 0.8342, 0.5044, 0.0142], ["C", 0.999, 0.8355, 0.0137], ["C", 0.0018, 0.3383, 0.0146], ["Si", 0.1671, 0.6669, 0.0566], ["Si", 0.3325, 0.0003, 0.0575], ["Si", 0.1659, 0.1667, 0.0582], ["Si", 0.3341, 0.5015, 0.057], ["Si", 0.4997, 0.8341, 0.0568], ["Si", 0.5, 0.334, 0.0575], ["Si", 0.6676, 0.668, 0.0571], ["Si", 0.833, 0.0002, 0.0578], ["Si", 0.6665, 0.1672, 0.0577], ["Si", 0.8337, 0.5012, 0.0573], ["Si", 0.9995, 0.8333, 0.0571], ["Si", 0.0004, 0.3345, 0.0577], ["C", 0.1667, 0.5, 0.0719], ["C", 0.3333, 0.8333, 0.0719], ["C", 0.1667, 1.0, 0.0719], ["C", 0.3333, 0.3333, 0.0719], ["C", 0.5, 0.6667, 0.0719], ["C", 0.5, 0.1667, 0.0719], ["C", 0.6667, 0.5, 0.0719], ["C", 0.8333, 0.8333, 0.0719], ["C", 0.6667, 1.0, 0.0719], ["C", 0.8333, 0.3333, 0.0719], ["C", 0.0, 0.6667, 0.0719], ["C", 0.0, 0.1667, 0.0719], ["Si", 0.1667, 0.5, 0.1152], ["Si", 0.3333, 0.8333, 0.1152], ["Si", 0.1667, 1.0, 0.1152], ["Si", 0.3333, 0.3333, 0.1152], ["Si", 0.5, 0.6667, 0.1152], ["Si", 0.5, 0.1667, 0.1152], ["Si", 0.6667, 0.5, 0.1152], ["Si", 0.8333, 0.8333, 0.1152], ["Si", 0.6667, 1.0, 0.1152], ["Si", 0.8333, 0.3333, 0.1152], ["Si", 0.0, 0.6667, 0.1152], ["Si", 0.0, 0.1667, 0.1152], ["C", 0.1667, 0.6667, 0.1297], ["C", 0.3333, 0.0, 0.1297], ["C", 0.1667, 0.1667, 0.1297], ["C", 0.3333, 0.5, 0.1297], ["C", 0.5, 0.8333, 0.1297], ["C", 0.5, 0.3333, 0.1297], ["C", 0.6667, 0.6667, 0.1297], ["C", 0.8333, 0.0, 0.1297], ["C", 0.6667, 0.1667, 0.1297], ["C", 0.8333, 0.5, 0.1297], ["C", 0.0, 0.8333, 0.1297], ["C", 0.0, 0.3333, 0.1297], ["Si", 0.1667, 0.6667, 0.1728], ["Si", 0.3333, 0.0, 0.1728], ["Si", 0.1667, 0.1667, 0.1728], ["Si", 0.3333, 0.5, 0.1728], ["Si", 0.5, 0.8333, 0.1728], ["Si", 0.5, 0.3333, 0.1728], ["Si", 0.6667, 0.6667, 0.1728], ["Si", 0.8333, 0.0, 0.1728], ["Si", 0.6667, 0.1667, 0.1728], ["Si", 0.8333, 0.5, 0.1728], ["Si", 0.0, 0.8333, 0.1728], ["Si", 0.0, 0.3333, 0.1728], ["C", 1.0, 0.5, 0.1871], ["C", 0.1667, 0.8333, 0.1871], ["C", 0.0, 0.0, 0.1871], ["C", 0.1667, 0.3333, 0.1871], ["C", 0.3333, 0.6667, 0.1871], ["C", 0.3333, 0.1667, 0.1871], ["C", 0.5, 0.5, 0.1871], ["C", 0.6667, 0.8333, 0.1871], ["C", 0.5, 1.0, 0.1871], ["C", 0.6667, 0.3333, 0.1871], ["C", 0.8333, 0.6667, 0.1871], ["C", 0.8333, 0.1667, 0.1871], ["Si", 1.0, 0.5, 0.2304], ["Si", 0.1667, 0.8333, 0.2304], ["Si", 0.0, 0.0, 0.2304], ["Si", 0.1667, 0.3333, 0.2304], ["Si", 0.3333, 0.6667, 0.2304], ["Si", 0.3333, 0.1667, 0.2304], ["Si", 0.5, 0.5, 0.2304], ["Si", 0.6667, 0.8333, 0.2304], ["Si", 0.5, 1.0, 0.2304], ["Si", 0.6667, 0.3333, 0.2304], ["Si", 0.8333, 0.6667, 0.2304], ["Si", 0.8333, 0.1667, 0.2304], ["C", 0.1667, 0.6667, 0.2449], ["C", 0.3333, 0.0, 0.2449], ["C", 0.1667, 0.1667, 0.2449], ["C", 0.3333, 0.5, 0.2449], ["C", 0.5, 0.8333, 0.2449], ["C", 0.5, 0.3333, 0.2449], ["C", 0.6667, 0.6667, 0.2449], ["C", 0.8333, 0.0, 0.2449], ["C", 0.6667, 0.1667, 0.2449], ["C", 0.8333, 0.5, 0.2449], ["C", 0.0, 0.8333, 0.2449], ["C", 0.0, 0.3333, 0.2449], ["H", 0.1667, 0.6667, 0.2694], ["H", 0.3333, 0.0, 0.2694], ["H", 0.1667, 0.1667, 0.2694], ["H", 0.3333, 0.5, 0.2694], ["H", 0.5, 0.8333, 0.2694], ["H", 0.5, 0.3333, 0.2694], ["H", 0.6667, 0.6667, 0.2694], ["H", 0.8333, 0.0, 0.2694], ["H", 0.6667, 0.1667, 0.2694], ["H", 0.8333, 0.5, 0.2694], ["H", 0.0, 0.8333, 0.2694], ["H", 0.0, 0.3333, 0.2694], ["Zr", 0.8061, 0.8121, 0.6965], ["O", 0.6701, 0.4046, 0.722], ["O", 0.6609, 0.3486, 0.6655], ["O", 0.1856, 0.8365, 0.6661], ["O", 0.2309, 0.0955, 0.9074], ["O", 0.7802, 0.2562, 0.8515], ["O", 0.4754, 0.4847, 0.6658], ["Zr", 0.0523, 0.0137, 0.8797], ["O", 0.4901, 0.0329, 0.9631], ["O", 0.8355, 0.8636, 0.7471], ["O", 0.642, 0.5863, 0.8898], ["O", 0.1883, 0.6736, 0.9078], ["O", 0.691, 0.1205, 0.7465], ["O", 0.9808, 0.7942, 0.7869], ["Nb", 0.7204, 0.7475, 0.8664], ["O", 0.9939, 0.2028, 0.7308], ["Nb", 0.7703, 0.3306, 0.7592], ["O", 0.2838, 0.4547, 0.7849], ["O", 0.8807, 0.3788, 0.718], ["O", 0.998, 0.5953, 0.8486], ["Nb", 0.35, 0.6649, 0.9153], ["O", 0.8389, 0.5095, 0.9137], ["O", 0.1686, 0.7103, 0.7858], ["Zr", 0.8359, 0.0102, 0.9354], ["O", 0.1729, 0.3294, 0.9638], ["O", 0.5039, 0.7748, 0.886], ["Zr", 0.4173, 0.1176, 0.9303], ["O", 0.2927, 0.4684, 0.9111], ["O", 0.9881, 0.0099, 0.9634], ["Zr", 0.3483, 0.9002, 0.6973], ["O", 0.6196, 0.7384, 0.8299], ["Zr", 0.026, 0.3329, 0.6939], ["O", 0.4372, 0.3289, 0.918], ["Zr", 0.8224, 0.3171, 0.9311], ["O", 0.4392, 0.7602, 0.7907], ["O", 0.9002, 0.676, 0.7171], ["Zr", 0.6413, 0.4819, 0.9301], ["O", 0.1175, 0.6006, 0.7327], ["Nb", 0.3341, 0.1683, 0.8334], ["O", 0.6211, 0.9897, 0.8379], ["O", 0.8563, 0.2649, 0.7907], ["O", 0.991, 0.3851, 0.899], ["O", 0.1896, 0.8814, 0.7319], ["O", 0.0438, 0.1619, 0.9109], ["Nb", 0.237, 0.275, 0.9284], ["O", 0.6005, 0.3064, 0.7797], ["O", 0.681, 0.8584, 0.9618], ["O", 0.31, 0.1751, 0.964], ["O", 0.3554, 0.6809, 0.9593], ["O", 0.6394, 0.7846, 0.6642], ["Nb", 0.4442, 0.6175, 0.6933], ["O", 0.4139, 0.9704, 0.9021], ["O", 0.4387, 0.3949, 0.8239], ["Zr", 0.291, 0.6305, 0.7552], ["O", 0.0553, 0.3481, 0.8329], ["O", 0.4854, 0.1612, 0.8502], ["O", 0.9851, 0.4925, 0.9612], ["O", 0.6697, 0.3424, 0.9629], ["Zr", 0.0204, 0.697, 0.9293], ["Nb", 0.4744, 0.379, 0.776], ["Nb", 0.05, 0.7214, 0.7503], ["O", 0.4957, 0.9897, 0.6641], ["O", 0.3062, 0.8304, 0.8386], ["O", 0.7535, 0.1131, 0.9089], ["O", 0.6196, 0.5802, 0.7787], ["O", 0.1692, 0.3448, 0.6639], ["O", 0.8841, 0.5191, 0.7696], ["Nb", 0.9626, 0.413, 0.8598], ["O", 0.605, 0.6574, 0.7154], ["Nb", 0.4507, 0.7885, 0.8314], ["Nb", 0.815, 0.0465, 0.7425], ["O", 0.0128, 0.8248, 0.8986], ["O", 0.3227, 0.5835, 0.8465], ["Zr", 0.0963, 0.7745, 0.8234], ["O", 0.3349, 0.1704, 0.6641], ["O", 0.7524, 0.9677, 0.7056], ["O", 0.4014, 0.3368, 0.7375], ["O", 0.5254, 0.516, 0.9627], ["Nb", 0.8229, 0.4975, 0.6935], ["Nb", 0.265, 0.4135, 0.8268], ["O", 0.1577, 0.8317, 0.962], ["O", 0.3396, 0.6746, 0.664], ["Zr", 0.7785, 0.7754, 0.7906], ["O", 0.9247, 0.0668, 0.8448], ["O", 0.9807, 0.4903, 0.666], ["O", 0.8685, 0.768, 0.8401], ["O", 0.9616, 0.9567, 0.667], ["O", 0.1633, 0.9786, 0.8421], ["O", 0.6198, 0.2501, 0.9091], ["O", 0.8351, 0.6624, 0.9602], ["O", 0.3204, 0.1713, 0.7917], ["O", 0.8689, 0.1958, 0.666], ["Zr", 0.469, 0.2738, 0.6985], ["Zr", 0.59, 0.0813, 0.8791], ["O", 0.4438, 0.0999, 0.715], ["O", 0.8206, 0.9028, 0.8942], ["O", 0.2858, 0.4953, 0.7184], ["O", 0.8144, 0.6461, 0.6643], ["O", 0.216, 0.2393, 0.8536], ["Nb", 0.8198, 0.1213, 0.8217], ["O", 0.7815, 0.9788, 0.7903], ["O", 0.4156, 0.7735, 0.7222], ["O", 0.8403, 0.1781, 0.964]]}, "structure_after_r2scan": {"lattice_angstrom": [[9.228, 5.328, 0.0], [-9.228, 5.328, 0.0], [0.0, 0.0, 43.705]], "sites_fractional": [["Si", 0.998, 0.4948, 0.6261], ["Si", 0.1675, 0.8301, 0.6279], ["Si", 0.9944, 0.9905, 0.6292], ["Si", 0.1671, 0.3317, 0.6265], ["Si", 0.334, 0.6656, 0.6275], ["Si", 0.3325, 0.1627, 0.6279], ["Si", 0.4957, 0.4949, 0.6265], ["Si", 0.6629, 0.8247, 0.6277], ["Si", 0.4972, 0.9946, 0.6272], ["Si", 0.6644, 0.3308, 0.6265], ["Si", 0.8305, 0.6601, 0.626], ["Si", 0.8334, 0.1634, 0.627], ["C", 0.1655, 0.6626, 0.6134], ["C", 0.3319, 0.9973, 0.6127], ["C", 0.1635, 0.161, 0.6145], ["C", 0.3321, 0.4984, 0.6124], ["C", 0.5, 0.83, 0.6126], ["C", 0.4981, 0.33, 0.6128], ["C", 0.6648, 0.6607, 0.6123], ["C", 0.8302, 0.9945, 0.6138], ["C", 0.6655, 0.1639, 0.6138], ["C", 0.8319, 0.4953, 0.6122], ["C", 0.999, 0.8282, 0.6134], ["C", 0.9995, 0.33, 0.6121], ["Si", 0.1666, 0.6659, 0.5698], ["Si", 0.3328, 0.9995, 0.5698], ["Si", 0.1656, 0.1649, 0.5703], ["Si", 0.3331, 0.5001, 0.5694], ["Si", 0.5001, 0.8326, 0.5696], ["Si", 0.4996, 0.3327, 0.5695], ["Si", 0.6661, 0.6656, 0.5694], ["Si", 0.8326, 0.9987, 0.5701], ["Si", 0.6662, 0.166, 0.5698], ["Si", 0.8329, 0.4992, 0.5691], ["Si", 0.0001, 0.8328, 0.5699], ["Si", 1.0, 0.3328, 0.5692], ["C", 0.1667, 0.5, 0.5551], ["C", 0.3333, 0.8333, 0.5551], ["C", 0.1667, 1.0, 0.5551], ["C", 0.3333, 0.3333, 0.5551], ["C", 0.5, 0.6667, 0.5551], ["C", 0.5, 0.1667, 0.5551], ["C", 0.6667, 0.5, 0.5551], ["C", 0.8333, 0.8333, 0.5551], ["C", 0.6667, 1.0, 0.5551], ["C", 0.8333, 0.3333, 0.5551], ["C", 0.0, 0.6667, 0.5551], ["C", 0.0, 0.1667, 0.5551], ["Si", 0.1667, 0.5, 0.5118], ["Si", 0.3333, 0.8333, 0.5118], ["Si", 0.1667, 1.0, 0.5118], ["Si", 0.3333, 0.3333, 0.5118], ["Si", 0.5, 0.6667, 0.5118], ["Si", 0.5, 0.1667, 0.5118], ["Si", 0.6667, 0.5, 0.5118], ["Si", 0.8333, 0.8333, 0.5118], ["Si", 0.6667, 1.0, 0.5118], ["Si", 0.8333, 0.3333, 0.5118], ["Si", 0.0, 0.6667, 0.5118], ["Si", 0.0, 0.1667, 0.5118], ["C", 0.1667, 0.6667, 0.4974], ["C", 0.3333, 0.0, 0.4974], ["C", 0.1667, 0.1667, 0.4974], ["C", 0.3333, 0.5, 0.4974], ["C", 0.5, 0.8333, 0.4974], ["C", 0.5, 0.3333, 0.4974], ["C", 0.6667, 0.6667, 0.4974], ["C", 0.8333, 0.0, 0.4974], ["C", 0.6667, 0.1667, 0.4974], ["C", 0.8333, 0.5, 0.4974], ["C", 0.0, 0.8333, 0.4974], ["C", 0.0, 0.3333, 0.4974], ["Si", 0.1667, 0.6667, 0.4542], ["Si", 0.3333, 0.0, 0.4542], ["Si", 0.1667, 0.1667, 0.4542], ["Si", 0.3333, 0.5, 0.4542], ["Si", 0.5, 0.8333, 0.4542], ["Si", 0.5, 0.3333, 0.4542], ["Si", 0.6667, 0.6667, 0.4542], ["Si", 0.8333, 0.0, 0.4542], ["Si", 0.6667, 0.1667, 0.4542], ["Si", 0.8333, 0.5, 0.4542], ["Si", 0.0, 0.8333, 0.4542], ["Si", 0.0, 0.3333, 0.4542], ["C", 1.0, 0.5, 0.4399], ["C", 0.1667, 0.8333, 0.4399], ["C", 0.0, 0.0, 0.4399], ["C", 0.1667, 0.3333, 0.4399], ["C", 0.3333, 0.6667, 0.4399], ["C", 0.3333, 0.1667, 0.4399], ["C", 0.5, 0.5, 0.4399], ["C", 0.6667, 0.8333, 0.4399], ["C", 0.5, 1.0, 0.4399], ["C", 0.6667, 0.3333, 0.4399], ["C", 0.8333, 0.6667, 0.4399], ["C", 0.8333, 0.1667, 0.4399], ["Si", 1.0, 0.5, 0.3966], ["Si", 0.1667, 0.8333, 0.3966], ["Si", 0.0, 0.0, 0.3966], ["Si", 0.1667, 0.3333, 0.3966], ["Si", 0.3333, 0.6667, 0.3966], ["Si", 0.3333, 0.1667, 0.3966], ["Si", 0.5, 0.5, 0.3966], ["Si", 0.6667, 0.8333, 0.3966], ["Si", 0.5, 1.0, 0.3966], ["Si", 0.6667, 0.3333, 0.3966], ["Si", 0.8333, 0.6667, 0.3966], ["Si", 0.8333, 0.1667, 0.3966], ["C", 0.1667, 0.6667, 0.3822], ["C", 0.3333, 0.0, 0.3822], ["C", 0.1667, 0.1667, 0.3822], ["C", 0.3333, 0.5, 0.3822], ["C", 0.5, 0.8333, 0.3822], ["C", 0.5, 0.3333, 0.3822], ["C", 0.6667, 0.6667, 0.3822], ["C", 0.8333, 0.0, 0.3822], ["C", 0.6667, 0.1667, 0.3822], ["C", 0.8333, 0.5, 0.3822], ["C", 0.0, 0.8333, 0.3822], ["C", 0.0, 0.3333, 0.3822], ["H", 0.1667, 0.6667, 0.3577], ["H", 0.3333, 0.0, 0.3577], ["H", 0.1667, 0.1667, 0.3577], ["H", 0.3333, 0.5, 0.3577], ["H", 0.5, 0.8333, 0.3577], ["H", 0.5, 0.3333, 0.3577], ["H", 0.6667, 0.6667, 0.3577], ["H", 0.8333, 0.0, 0.3577], ["H", 0.6667, 0.1667, 0.3577], ["H", 0.8333, 0.5, 0.3577], ["H", 0.0, 0.8333, 0.3577], ["H", 0.0, 0.3333, 0.3577], ["Si", 0.9991, 0.5018, 0.9986], ["Si", 0.165, 0.8349, 0.9988], ["Si", 0.0005, 0.0035, 0.0003], ["Si", 0.1685, 0.3358, 0.0012], ["Si", 0.3374, 0.672, 0.9985], ["Si", 0.3296, 0.1708, 0.0015], ["Si", 0.5036, 0.5053, 0.0002], ["Si", 0.6693, 0.839, 0.9991], ["Si", 0.4991, 0.006, 0.9996], ["Si", 0.6663, 0.3358, 0.0007], ["Si", 0.8337, 0.6693, 0.9983], ["Si", 0.8359, 0.17, 0.0016], ["C", 0.168, 0.6684, 0.0127], ["C", 0.3307, 0.0023, 0.014], ["C", 0.1649, 0.169, 0.0156], ["C", 0.3357, 0.5046, 0.0136], ["C", 0.5016, 0.8382, 0.0131], ["C", 0.5001, 0.3361, 0.0145], ["C", 0.6693, 0.6721, 0.0137], ["C", 0.834, 0.0029, 0.0149], ["C", 0.668, 0.17, 0.0144], ["C", 0.8337, 0.5031, 0.0138], ["C", 0.9994, 0.835, 0.0135], ["C", 0.0022, 0.3379, 0.0142], ["Si", 0.1669, 0.6667, 0.0568], ["Si", 0.3323, 0.9999, 0.0573], ["Si", 0.1659, 0.1666, 0.0582], ["Si", 0.3339, 0.5012, 0.0573], ["Si", 0.5003, 0.8341, 0.057], ["Si", 0.5002, 0.3338, 0.0577], ["Si", 0.6676, 0.6679, 0.0572], ["Si", 0.8332, 0.0, 0.0578], ["Si", 0.6667, 0.1671, 0.0577], ["Si", 0.8335, 0.5008, 0.0572], ["Si", 0.9995, 0.8332, 0.0571], ["Si", 0.0005, 0.3344, 0.0576], ["C", 0.1667, 0.5, 0.0719], ["C", 0.3333, 0.8333, 0.0719], ["C", 0.1667, 1.0, 0.0719], ["C", 0.3333, 0.3333, 0.0719], ["C", 0.5, 0.6667, 0.0719], ["C", 0.5, 0.1667, 0.0719], ["C", 0.6667, 0.5, 0.0719], ["C", 0.8333, 0.8333, 0.0719], ["C", 0.6667, 1.0, 0.0719], ["C", 0.8333, 0.3333, 0.0719], ["C", 0.0, 0.6667, 0.0719], ["C", 0.0, 0.1667, 0.0719], ["Si", 0.1667, 0.5, 0.1152], ["Si", 0.3333, 0.8333, 0.1152], ["Si", 0.1667, 1.0, 0.1152], ["Si", 0.3333, 0.3333, 0.1152], ["Si", 0.5, 0.6667, 0.1152], ["Si", 0.5, 0.1667, 0.1152], ["Si", 0.6667, 0.5, 0.1152], ["Si", 0.8333, 0.8333, 0.1152], ["Si", 0.6667, 1.0, 0.1152], ["Si", 0.8333, 0.3333, 0.1152], ["Si", 0.0, 0.6667, 0.1152], ["Si", 0.0, 0.1667, 0.1152], ["C", 0.1667, 0.6667, 0.1297], ["C", 0.3333, 0.0, 0.1297], ["C", 0.1667, 0.1667, 0.1297], ["C", 0.3333, 0.5, 0.1297], ["C", 0.5, 0.8333, 0.1297], ["C", 0.5, 0.3333, 0.1297], ["C", 0.6667, 0.6667, 0.1297], ["C", 0.8333, 0.0, 0.1297], ["C", 0.6667, 0.1667, 0.1297], ["C", 0.8333, 0.5, 0.1297], ["C", 0.0, 0.8333, 0.1297], ["C", 0.0, 0.3333, 0.1297], ["Si", 0.1667, 0.6667, 0.1728], ["Si", 0.3333, 0.0, 0.1728], ["Si", 0.1667, 0.1667, 0.1728], ["Si", 0.3333, 0.5, 0.1728], ["Si", 0.5, 0.8333, 0.1728], ["Si", 0.5, 0.3333, 0.1728], ["Si", 0.6667, 0.6667, 0.1728], ["Si", 0.8333, 0.0, 0.1728], ["Si", 0.6667, 0.1667, 0.1728], ["Si", 0.8333, 0.5, 0.1728], ["Si", 0.0, 0.8333, 0.1728], ["Si", 0.0, 0.3333, 0.1728], ["C", 1.0, 0.5, 0.1871], ["C", 0.1667, 0.8333, 0.1871], ["C", 0.0, 0.0, 0.1871], ["C", 0.1667, 0.3333, 0.1871], ["C", 0.3333, 0.6667, 0.1871], ["C", 0.3333, 0.1667, 0.1871], ["C", 0.5, 0.5, 0.1871], ["C", 0.6667, 0.8333, 0.1871], ["C", 0.5, 1.0, 0.1871], ["C", 0.6667, 0.3333, 0.1871], ["C", 0.8333, 0.6667, 0.1871], ["C", 0.8333, 0.1667, 0.1871], ["Si", 1.0, 0.5, 0.2304], ["Si", 0.1667, 0.8333, 0.2304], ["Si", 0.0, 0.0, 0.2304], ["Si", 0.1667, 0.3333, 0.2304], ["Si", 0.3333, 0.6667, 0.2304], ["Si", 0.3333, 0.1667, 0.2304], ["Si", 0.5, 0.5, 0.2304], ["Si", 0.6667, 0.8333, 0.2304], ["Si", 0.5, 1.0, 0.2304], ["Si", 0.6667, 0.3333, 0.2304], ["Si", 0.8333, 0.6667, 0.2304], ["Si", 0.8333, 0.1667, 0.2304], ["C", 0.1667, 0.6667, 0.2449], ["C", 0.3333, 0.0, 0.2449], ["C", 0.1667, 0.1667, 0.2449], ["C", 0.3333, 0.5, 0.2449], ["C", 0.5, 0.8333, 0.2449], ["C", 0.5, 0.3333, 0.2449], ["C", 0.6667, 0.6667, 0.2449], ["C", 0.8333, 0.0, 0.2449], ["C", 0.6667, 0.1667, 0.2449], ["C", 0.8333, 0.5, 0.2449], ["C", 0.0, 0.8333, 0.2449], ["C", 0.0, 0.3333, 0.2449], ["H", 0.1667, 0.6667, 0.2694], ["H", 0.3333, 0.0, 0.2694], ["H", 0.1667, 0.1667, 0.2694], ["H", 0.3333, 0.5, 0.2694], ["H", 0.5, 0.8333, 0.2694], ["H", 0.5, 0.3333, 0.2694], ["H", 0.6667, 0.6667, 0.2694], ["H", 0.8333, 0.0, 0.2694], ["H", 0.6667, 0.1667, 0.2694], ["H", 0.8333, 0.5, 0.2694], ["H", 0.0, 0.8333, 0.2694], ["H", 0.0, 0.3333, 0.2694], ["Zr", 0.8284, 0.811, 0.6964], ["O", 0.6945, 0.3806, 0.7222], ["O", 0.6687, 0.3445, 0.6652], ["O", 0.1796, 0.8284, 0.665], ["O", 0.2328, 0.0824, 0.9111], ["O", 0.8089, 0.2372, 0.8521], ["O", 0.4798, 0.4916, 0.6643], ["Zr", 0.0837, 0.0243, 0.879], ["O", 0.4939, 0.0239, 0.963], ["O", 0.8627, 0.858, 0.7466], ["O", 0.6568, 0.5971, 0.8921], ["O", 0.1885, 0.6703, 0.908], ["O", 0.7314, 0.1311, 0.7471], ["O", 0.0179, 0.8055, 0.7849], ["Nb", 0.7886, 0.7428, 0.8684], ["O", 0.0195, 0.1946, 0.7308], ["Nb", 0.8047, 0.3355, 0.7594], ["O", 0.3253, 0.4249, 0.7895], ["O", 0.923, 0.3955, 0.7182], ["O", 0.0242, 0.5764, 0.845], ["Nb", 0.3538, 0.6685, 0.917], ["O", 0.8341, 0.5023, 0.9145], ["O", 0.2073, 0.7275, 0.781], ["Zr", 0.8424, 0.0029, 0.9353], ["O", 0.175, 0.3294, 0.9636], ["O", 0.5049, 0.7976, 0.8899], ["Zr", 0.4297, 0.1186, 0.9313], ["O", 0.3079, 0.4747, 0.9116], ["O", 0.9963, 0.011, 0.963], ["Zr", 0.3362, 0.8724, 0.6959], ["O", 0.679, 0.7536, 0.835], ["Zr", 0.0083, 0.2948, 0.6919], ["O", 0.4455, 0.3263, 0.9168], ["Zr", 0.8212, 0.3096, 0.9312], ["O", 0.475, 0.7428, 0.7912], ["O", 0.9143, 0.6633, 0.7166], ["Zr", 0.6431, 0.487, 0.9318], ["O", 0.1822, 0.6639, 0.7244], ["Nb", 0.3653, 0.1454, 0.8323], ["O", 0.6423, 0.9764, 0.8386], ["O", 0.8917, 0.2565, 0.7927], ["O", 0.9962, 0.3887, 0.9014], ["O", 0.181, 0.9046, 0.727], ["O", 0.0653, 0.1735, 0.9087], ["Nb", 0.2473, 0.2769, 0.9295], ["O", 0.6425, 0.3175, 0.7806], ["O", 0.685, 0.8554, 0.9613], ["O", 0.3172, 0.1787, 0.9641], ["O", 0.3539, 0.6809, 0.9604], ["O", 0.6526, 0.7911, 0.6647], ["Nb", 0.4726, 0.626, 0.6934], ["O", 0.4059, 0.9684, 0.9022], ["O", 0.4763, 0.3685, 0.827], ["Zr", 0.3327, 0.6588, 0.7526], ["O", 0.1109, 0.3561, 0.8393], ["O", 0.5149, 0.1333, 0.8478], ["O", 0.9857, 0.4954, 0.9608], ["O", 0.6634, 0.3348, 0.9623], ["Zr", 0.0188, 0.6854, 0.9293], ["Nb", 0.4967, 0.3736, 0.7769], ["Nb", 0.0774, 0.7402, 0.7474], ["O", 0.4879, 0.9846, 0.6641], ["O", 0.329, 0.8042, 0.8363], ["O", 0.7675, 0.1077, 0.9091], ["O", 0.6418, 0.5758, 0.7796], ["O", 0.1672, 0.3422, 0.664], ["O", 0.9333, 0.5228, 0.7691], ["Nb", 0.9874, 0.4008, 0.8605], ["O", 0.6339, 0.6484, 0.7134], ["Nb", 0.4841, 0.7771, 0.832], ["Nb", 0.8438, 0.0398, 0.744], ["O", 0.9925, 0.7973, 0.8928], ["O", 0.3916, 0.5803, 0.849], ["Zr", 0.1178, 0.7619, 0.8213], ["O", 0.3478, 0.1722, 0.6651], ["O", 0.775, 0.9673, 0.707], ["O", 0.4326, 0.3275, 0.738], ["O", 0.5176, 0.5104, 0.963], ["Nb", 0.8376, 0.4907, 0.6922], ["Nb", 0.3107, 0.4021, 0.8312], ["O", 0.1515, 0.8241, 0.9614], ["O", 0.3461, 0.675, 0.6654], ["Zr", 0.805, 0.7672, 0.7921], ["O", 0.9625, 0.0608, 0.8408], ["O", 0.981, 0.4794, 0.6646], ["O", 0.8979, 0.7312, 0.8343], ["O", 0.9719, 0.9619, 0.6661], ["O", 0.1886, 0.9611, 0.8429], ["O", 0.6251, 0.2303, 0.908], ["O", 0.8322, 0.6601, 0.9601], ["O", 0.3586, 0.1539, 0.7908], ["O", 0.8504, 0.1766, 0.6644], ["Zr", 0.4852, 0.244, 0.7001], ["Zr", 0.5911, 0.0478, 0.8814], ["O", 0.4508, 0.0694, 0.7169], ["O", 0.8448, 0.913, 0.8919], ["O", 0.3299, 0.5112, 0.7231], ["O", 0.8233, 0.6426, 0.6641], ["O", 0.2516, 0.2191, 0.8557], ["Nb", 0.8394, 0.1074, 0.8216], ["O", 0.794, 0.9629, 0.7897], ["O", 0.4637, 0.7901, 0.7212], ["O", 0.8428, 0.1734, 0.9637]]}, "definitions": "The barrier for holes is the channel's valence edge less the insulator's, and that for electrons is the insulator's conduction edge less the channel's. By our own rule, the glass's valence edge passes over one filled level for every 20 anions, which in oxides usually puts it 0.2 to 0.7 eV under the highest, and with nitrogen can put it further. Its conduction edge passes over up to as many empty levels that are spread over fewer than ten atoms.", "run_times": ["r²SCAN and HSE06 on the channel's crystal (8 atoms): 8 s on 16 vCPUs (Intel Xeon).", "melt, quench and vibrations of the glass with PET-MAD, 6 runs (104 atoms): 1,375 to 3,407 s each on 4 vCPUs (AMD EPYC).", "r²SCAN relaxation of the glass in the DFT code, 6 runs (104 atoms): 131 to 710 s each on 16 vCPUs (AMD EPYC, Intel Xeon).", "levels of the glass in the DFT code, once with HSE06 and twice with dielectric-dependent PBE0, 6 runs (104 atoms): 234 to 483 s each on 16 vCPUs (AMD EPYC, Intel Xeon).", "melt and quench of the insulator on the channel with PET-MAD, 10 runs (271 atoms): 832 to 1,560 s each on 16 vCPUs (AMD EPYC, Intel Xeon).", "r²SCAN relaxation of the stack in the DFT code, 10 runs (367 atoms): 268 to 632 s each on 16 vCPUs (AMD EPYC, Intel Xeon)."]}